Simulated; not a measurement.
{"film": "amorphous Y₂Si₂O₇", "guest": "Fe", "method": "Plane-wave PAW DFT in our DFT code, at Γ, in fixed periodic cells with one added atom of the guest. Many starts were proposed by a learned potential, and r²SCAN found every structure here, with a cutoff of 330 eV, coarse grids and a held total spin. Energies are single points at those structures, with a free spin and the program's search for lower electronic states, in r²SCAN, r²SCAN+rVV10 and PBEsol at 570 eV, and in HSE06 and DD-PBE0 at 510 eV. (The cutoffs are smooth, and the program's warnings quote their upper ends, 10% higher.) Another method may prefer another site, spin or path than r²SCAN's. DD-PBE0 is PBE0 with 1/ε∞ of exact exchange, here 0.32. A full shell with a wide gap was tested for a magnetic state only in r²SCAN. There is no spin–orbit coupling, and no thermal or zero-point term. A cell's highest filled and lowest empty Kohn–Sham levels are given where they lie at the guest, shifted for its images, which can put them outside the gap.", "cells": "The film is modelled by 5 periodic cells, with no surface, which were chosen from 8 for a low energy and a wide gap. They were quenched from the melt, with springs to keep hot anions from pairing: 5 by the learned potential NEP89, under 1 GPa, at a median of about 9 K/ps. The learned potential PET-MAD-S 1.6 then annealed each briefly and kept whichever of 210 or more local disturbances lowered it, and r²SCAN+rVV10 relaxed it to zero stress. This record uses 2 of them.", "check_against_measurements": "We found no measured energy of solution or charge level to check these against. Ten ions' bonds in silica, two silicate glasses and As₂Se₃ were a mean of 3.7% from those in X-ray absorption, and mostly too long, which missed our mark of 3%. The measured ions have compensating charges nearby, which these lack, and six are in a glass of another composition.", "known_errors": "Cells scatter by a median 0.14 eV, and in 10 trials another seed's first search moved the stablest energy by a mean of 0.15 eV (each about 6% of a typical one), and at worst by 0.65 eV. In cells four times as large, 9 energies at charge +1 moved by a mean of 0.02 eV (about 1%), 16 at +2 by 0.10 eV (2%), and 10 at higher charges by 0.25 eV (5%), and at worst by 0.53 eV. About a tenth of charged sites have a potential that is centred away from the guest, and can be further off. VASP's r²SCAN, at the same structures, differed from 21 energies of solution by a mean of 0.04 eV (1.5%). A search twice as hard found a site over 0.1 eV lower for 16 of 81 charges, and ended that much higher for 3. Real films have rarer and deeper sites, and other defects, than a few small cells do, and their density may differ.", "film_alone": {"atoms_in_a_cell": {"O": 70, "Si": 20, "Y": 20}, "density_g_per_cm3": 4.04, "r²SCAN_permittivity_at_Γ_as_a_median_of_three_cells": {"static": 10.99, "optical": 3.09}, "gap_at_Γ_eV": {"r²SCAN": 4.9, "r²SCAN+rVV10": 4.79, "PBEsol": 4.26, "HSE06": 6.02, "DD-PBE0": 7.46}}, "definitions": "An energy of solution is that of moving one atom from its own crystal (ferromagnetic bcc Fe, relaxed in each semilocal method on a dense mesh), or from the vacuum, to the lowest site found in a cell. Any electrons go to or from the middle of that method's gap. A real contact sets another Fermi level, and each eV higher adds the charge × 1 eV, so a negative energy needn't mean that the metal dissolves. A charge is the whole cell's, and needn't be the guest's oxidation state. Its images are corrected by Kumagai and Oba's scheme. Charges from −1 to +3 were tried. A learned potential relaxed over 100 starts in a cell, in its voids and its bonds, and at each charge r²SCAN relaxed the lowest few and some others. In cell 1 r²SCAN also started from low sites found there for Co and Mo. In cell 2 r²SCAN also started from low sites found there for Al, Rh and Ru. The guest replaces no atom, so a slow reaction with the film could end lower. A charge has values only if r²SCAN leaves no loose electron, hole or spin in the film in at least half of the cells, though the film's own bonds may take up or give a pair of electrons. A level under 0 or over the gap lies in a band. Two of the film's atoms count as bonded up to 0.33 Å over their covalent radii's sum, unless both are Si, Ge, B or P and they share two or more N, O or C neighbours. A bond is listed as broken or made only if their distance also changes by over 0.5 Å, and a metal's contacts with metals, Si or Ge aren't listed.", "stablest_charge_at_mid-gap": {"r²SCAN": "+2", "r²SCAN+rVV10": "+2", "PBEsol": "+2", "HSE06": "+2", "DD-PBE0": "+2"}, "its_mean_energy_of_solution_eV": {"from_its_crystal": {"r²SCAN+rVV10": -0.7, "PBEsol": 0.46}, "from_the_free_atom": {"r²SCAN": -5.15, "r²SCAN+rVV10": -5.59, "PBEsol": -5.2, "HSE06": -5.17, "DD-PBE0": -5.44}}, "references'_moments_μB": {"the_free_atom": 4.0, "an_atom_of_its_crystal": {"r²SCAN": 2.6, "r²SCAN+rVV10": 2.6, "PBEsol": 2.1}}, "mean_charge_levels_over_the_valence_edge_eV": {"r²SCAN": {"+3/+2": 1.9, "+2/+1": 3.85, "+1/0": 4.04, "0/−1": 4.1}, "r²SCAN+rVV10": {"+3/+2": 1.9, "+2/+1": 3.84, "+1/0": 4.02, "0/−1": 4.06}, "PBEsol": {"+3/+2": 1.63, "+2/+1": 3.21, "+1/−1": 3.65}, "HSE06": {"+3/+2": 2.41, "+2/0": 4.9, "0/−1": 5.19}, "DD-PBE0": {"+3/+2": 3.19, "+2/0": 5.8, "0/−1": 6.17}}, "methods_agree_on": {"the_stablest_charge": true, "the_sign_from_its_crystal": false, "the_sign_from_the_free_atom": true}, "by_charge": {"0": {"mean_from_its_crystal_eV": {"r²SCAN": 2.48, "r²SCAN+rVV10": 2.37, "PBEsol": 3.06}, "mean_from_the_free_atom_eV": {"r²SCAN": -2.15, "r²SCAN+rVV10": -2.51, "PBEsol": -2.59, "HSE06": -1.38, "DD-PBE0": -1.29}, "r²SCAN_lowest_sites": {"cell 1": {"from_its_crystal_eV": 2.17, "film's_bonds_changed": {"broken": {"Y–O": 8, "Si–O": 1}, "made": {"Y–O": 6, "Si–O": 1}}, "neighbours_Å": "O 1.83, O 1.89, O 2.21", "guest's_Bader_charge_e": 0.81, "cell's_moment_μB": 4.0, "guest's_Hirshfeld_moment_μB": 2.93}, "cell 2": {"film's_bonds_changed": {"broken": {"Y–O": 6, "Si–O": 1}, "made": {"Y–O": 6}}, "neighbours_Å": "O 1.86, O 2.16, O 2.27, O 2.38, Si 2.41", "guest's_Bader_charge_e": 1.04, "cell's_moment_μB": 4.0, "guest's_Hirshfeld_moment_μB": 3.5, "highest_filled_level": {"over_the_film's_valence_edge_eV": 2.46, "share_on_the_guest": 0.85}, "lowest_empty_level": {"over_the_film's_valence_edge_eV": 3.95, "share_on_the_guest": 0.71}, "atoms_within_3.6_Å_of_the_guest_xyz": "O -0.87 1.00 -1.31; O -1.13 -1.22 1.37; O 1.26 1.67 0.87; O -1.27 1.28 1.55; Si 0.98 -1.51 -1.60; Si -0.06 2.34 1.47; O 0.98 -0.04 3.08; Si -2.74 -1.10 1.31; Y -2.50 2.03 -0.42; O -0.31 -2.30 -2.32; Y 0.62 -2.22 2.35; O -3.33 0.05 0.27; Y 0.00 1.14 -3.28; O 1.44 -0.64 -3.11; O 1.33 2.56 -2.01; O -0.73 3.42 0.41"}}}, "+1": {"mean_from_its_crystal_eV": {"r²SCAN+rVV10": 0.75, "PBEsol": 1.53}, "mean_from_the_free_atom_eV": {"r²SCAN": -3.74, "r²SCAN+rVV10": -4.14, "HSE06": -3.17, "DD-PBE0": -3.15}, "r²SCAN_lowest_sites": {"cell 1": {"from_its_crystal_eV": 0.68, "charge_correction_in_that_eV": 0.06, "film's_bonds_changed": {"broken": {"Y–O": 8, "Si–O": 1}, "made": {"Y–O": 6, "Si–O": 1}}, "neighbours_Å": "O 1.83, O 1.89, O 2.25", "guest's_Bader_charge_e": 0.82, "cell's_moment_μB": 3.0, "guest's_Hirshfeld_moment_μB": 2.94, "highest_filled_level": {"over_the_film's_valence_edge_eV": 2.94, "share_on_the_guest": 0.76}, "atoms_within_3.6_Å_of_the_guest_xyz": "O -1.05 -0.79 1.27; O 1.53 0.67 -0.87; O 0.82 -1.77 -1.12; Y 2.69 -1.08 0.08; O -0.33 2.87 -0.32; Y 0.58 0.04 2.88; O -0.56 0.74 -2.80; O 2.51 0.45 1.75; Y -1.82 -2.75 0.32; O -1.04 1.56 2.76; Y -2.81 0.61 1.71; Y 1.73 -0.25 -2.91; O -2.92 1.89 -0.08; Y 1.79 2.77 -1.17; Si 0.24 -2.80 -2.21"}, "cell 2": {"charge_correction_in_that_eV": 0.13, "film's_bonds_changed": {"broken": {"Y–O": 21, "Si–O": 1}, "made": {"Y–O": 19, "Si–O": 2}}, "neighbours_Å": "O 1.93, O 1.98, O 2.08", "guest's_Bader_charge_e": 0.98, "cell's_moment_μB": 3.0, "guest's_Hirshfeld_moment_μB": 3.11, "highest_filled_level": {"over_the_film's_valence_edge_eV": 2.93, "share_on_the_guest": 0.76}}}}, "+2": {"mean_from_its_crystal_eV": {"r²SCAN+rVV10": -0.7, "PBEsol": 0.46}, "mean_from_the_free_atom_eV": {"r²SCAN": -5.15, "r²SCAN+rVV10": -5.59, "PBEsol": -5.2, "HSE06": -5.17, "DD-PBE0": -5.44}, "r²SCAN_lowest_sites": {"cell 1": {"from_its_crystal_eV": -0.28, "charge_correction_in_that_eV": 0.52, "film's_bonds_changed": {"broken": {"Y–O": 8, "Si–O": 1}, "made": {"Y–O": 5, "Si–O": 1}}, "neighbours_Å": "O 1.94, O 1.97, O 2.18, O 2.27, O 2.29", "guest's_Bader_charge_e": 1.38, "cell's_moment_μB": 4.0, "guest's_Hirshfeld_moment_μB": 3.56, "highest_filled_level": {"over_the_film's_valence_edge_eV": 2.32, "share_on_the_guest": 0.89}, "lowest_empty_level": {"over_the_film's_valence_edge_eV": 3.87, "share_on_the_guest": 0.68}}, "cell 2": {"charge_correction_in_that_eV": 0.2, "film's_bonds_changed": {"broken": {"Y–O": 29, "Si–O": 1}, "made": {"Y–O": 24, "Si–O": 2}}, "neighbours_Å": "O 1.95, O 2.06, O 2.13, O 2.16, O 2.17", "guest's_Bader_charge_e": 1.46, "cell's_moment_μB": 4.0, "guest's_Hirshfeld_moment_μB": 3.59, "highest_filled_level": {"over_the_film's_valence_edge_eV": 2.61, "share_on_the_guest": 0.89}, "lowest_empty_level": {"over_the_film's_valence_edge_eV": 4.23, "share_on_the_guest": 0.77}, "atoms_within_3.6_Å_of_the_guest_xyz": "O -0.12 1.90 -0.44; O 0.79 -1.10 1.55; O 1.63 -0.23 -1.35; O -1.27 -1.25 -1.22; O -1.74 0.44 1.22; O 0.32 1.88 2.19; Si 0.32 2.81 0.80; Si -1.30 1.00 2.68; O 3.02 0.44 0.83; Si 3.06 0.34 -0.78; Y -3.09 0.97 -0.47; Si 0.90 -0.87 3.15; O -2.00 1.43 -2.34; Si -2.49 -2.28 -0.89; Y -1.12 -0.42 -3.29; Y 2.87 -1.80 1.14"}}}, "+3": {"mean_from_its_crystal_eV": {"r²SCAN+rVV10": -0.21, "PBEsol": 0.95}, "mean_from_the_free_atom_eV": {"r²SCAN": -4.6, "r²SCAN+rVV10": -5.09, "PBEsol": -4.7, "HSE06": -4.57, "DD-PBE0": -4.9}, "r²SCAN_lowest_sites": {"cell 1": {"from_its_crystal_eV": 0.36, "charge_correction_in_that_eV": 1.26, "film's_bonds_changed": {"broken": {"Y–O": 9, "Si–O": 1}, "made": {"Y–O": 5, "Si–O": 1}}, "neighbours_Å": "O 1.86, O 1.92, O 2.03, O 2.04, O 2.17", "guest's_Bader_charge_e": 1.81, "cell's_moment_μB": 5.0, "guest's_Hirshfeld_moment_μB": 4.07, "highest_filled_level": {"over_the_film's_valence_edge_eV": -0.49, "share_on_the_guest": 0.29}, "lowest_empty_level": {"over_the_film's_valence_edge_eV": 1.6, "share_on_the_guest": 0.87}, "atoms_within_3.6_Å_of_the_guest_xyz": "O 1.81 0.32 -0.29; O -0.69 -0.82 1.59; O -0.52 0.40 -1.93; O -0.18 2.02 0.24; O 0.85 -1.96 -0.42; Si -1.70 2.57 0.05; O -2.80 1.50 0.54; Y 2.14 -0.66 -2.35; Y 2.03 2.50 -0.58; Y 2.93 -1.48 0.76; Si -1.19 1.70 -2.65; O 2.47 0.13 2.30; Si 0.42 -3.09 -1.52; Y -1.54 -3.01 0.96; Y -2.63 0.33 2.40"}, "cell 2": {"charge_correction_in_that_eV": 0.74, "film's_bonds_changed": {"broken": {"Y–O": 29, "Si–O": 1}, "made": {"Y–O": 24, "Si–O": 2}}, "neighbours_Å": "O 1.86, O 1.94, O 2.02, O 2.04, O 2.08", "guest's_Bader_charge_e": 1.89, "cell's_moment_μB": 5.0, "guest's_Hirshfeld_moment_μB": 4.12, "highest_filled_level": {"over_the_film's_valence_edge_eV": -0.51, "share_on_the_guest": 0.28}, "lowest_empty_level": {"over_the_film's_valence_edge_eV": 1.43, "share_on_the_guest": 0.87}, "atoms_within_3.6_Å_of_the_guest_xyz": "O 0.05 1.82 -0.41; O 0.75 -0.97 1.51; O 1.58 -0.24 -1.24; O -1.24 -1.12 -1.17; O -1.66 0.52 1.14; O 0.33 1.94 2.19; Si 0.37 2.86 0.79; Si -1.31 1.07 2.65; Si 3.05 0.40 -0.76; O 3.02 0.50 0.84; Si 0.89 -0.79 3.13; O -1.98 1.52 -2.30; Y -3.21 1.05 -0.50; Si -2.48 -2.19 -0.88; Y -1.15 -0.34 -3.33; Y 2.90 -1.75 1.14"}}}}, "doubts": ["Some of these results are doubtful; see the notes after them."], "notes_on_the_results": {"doubts": ["At charge 0 in cell 1, in r²SCAN, r²SCAN+rVV10, PBEsol, HSE06 and DD-PBE0, an electron lies in the film, away from the guest.", "At charge 0 in cell 2, a site that was lower only by the film's own settling was passed over.", "At charge +1 in cell 2, the film ends 0.58 eV lower in r²SCAN once the guest is taken out again, and that gain isn't counted.", "At charge +2 in cell 2, a site that was lower only by the film's own settling was passed over."]}, "run_times": ["the guest's starting places, by geometry alone, 2 runs: 12 to 14 s each on 4 vCPUs (AMD EPYC 9755).", "relaxations with a learned potential, and not DFT, 20 runs (111 atoms): 4 to 27 s each on one shared H100.", "relaxations at each charge, in r²SCAN at the searches' cutoff, in our DFT code, 2 runs (111 atoms): 323 to 397 s each on one H100.", "relaxations at each charge, in r²SCAN at the searches' cutoff, in our DFT code, 12 runs (111 atoms): 489 to 3,708 s each on 4 vCPUs (AMD EPYC 9755).", "single points in r²SCAN, then r²SCAN+rVV10, then PBEsol, with the search for lower states, in our DFT code, 12 runs (110 to 111 atoms): 135 to 824 s each on 8 vCPUs (AMD EPYC 9755, Intel Xeon).", "single points in HSE06, then DD-PBE0, with the search for lower states, in our DFT code, 2 runs (110 atoms): 15 to 20 s each on one H200.", "relaxations of the film with the guest taken out, in r²SCAN at the searches' cutoff, in our DFT code, 9 runs (110 atoms): 102 to 973 s each on 4 vCPUs (AMD EPYC 9755).", "single points in r²SCAN, with the search for lower states, in our DFT code, 7 runs (110 atoms): 82 to 414 s each on 8 vCPUs (AMD EPYC 9755).", "single points in HSE06, then DD-PBE0, with the search for lower states, in our DFT code, 10 runs (111 atoms): 30 to 71 s each on one H100.", "the free atom in r²SCAN, in our DFT code (1 atoms): 56 s on 8 vCPUs (AMD EPYC).", "the free atom in r²SCAN+rVV10, in our DFT code (1 atoms): 90 s on 8 vCPUs (AMD EPYC).", "the free atom in PBEsol, in our DFT code (1 atoms): 75 s on 8 vCPUs (AMD EPYC).", "the free atom in HSE06, in our DFT code (1 atoms): 60 s on 8 vCPUs (AMD EPYC).", "the free atom in DD-PBE0, in our DFT code (1 atoms): 128 s on 8 vCPUs (AMD EPYC 9755).", "the guest's own crystal, relaxed in r²SCAN, in our DFT code (1 atoms): 8 s on 8 vCPUs (AMD EPYC).", "the guest's own crystal, relaxed in r²SCAN+rVV10, in our DFT code (1 atoms): 10 s on 8 vCPUs (AMD EPYC).", "the guest's own crystal, relaxed in PBEsol, in our DFT code (1 atoms): 7 s on 8 vCPUs (AMD EPYC)."]}